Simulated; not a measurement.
{"formula": "Sc4AgZnAl2", "space_group": "R-3m", "property": "Bader charges", "method": {"name": "r²SCAN, with Bader's analysis of the density", "program": "our DFT code", "known_error": "In our tests on over 100 crystals, our DFT code's and VASP's mean charges of an element differed by 0.01 e in the median, and by about 0.3 e at most, in perchlorates, where our DFT code's match a calculation with all the electrons."}, "notes": ["A Bader charge is not an oxidation state: in a salt it's usually smaller, and in an alloy it also counts how the atoms share the space.", "Our own script averages the atoms' charges, and gives any maximum of the density on a bond between two like atoms of a non-metal or metalloid to those atoms.", "Electrons between the atoms, as in an electride, count as an atom's unless the density has a maximum there."], "structure": {"cell": {"a": 4.792, "c": 23.482}, "sites": [["Sc", "6c", 0, 0, 0.1264], ["Sc", "6c", 0, 0, 0.3765], ["Ag", "3a", 0, 0, 0], ["Zn", "3b", 0, 0, 0.5], ["Al", "6c", 0, 0, 0.2506]], "relaxed_in": "r²SCAN", "starting_structure": "a calculated one from the Alexandria database"}, "values": {"mean_charges_e": {"Sc": 1.41, "Ag": -1.48, "Zn": -1.24, "Al": -1.47}, "mean_basin_volumes_Å3": {"Sc": 12.5, "Ag": 26.8, "Zn": 23.9, "Al": 27.6}}, "ground_state": {"method": "r²SCAN", "program": "our DFT code", "energy_above_hull_meV_per_atom": 7, "magnetic_order": "none"}, "run_times": {"this_property": ["Our DFT code, r²SCAN single point with Bader charges (8 atoms, 784 k-points): 25 s on 4 vCPUs (AMD EPYC)."]}}